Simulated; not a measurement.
{"formula": "Al4Sb3As", "space_group": "P-43m", "property": "a dopant's or impurity's charge states, levels and formation energy", "of": {"defect": "Ge on Sb's site"}, "series": ["Guests on Sb's site in Al4Sb3As (P-43m)", "Ge on Sb's site in different crystals"], "results": {"r²SCAN+rVV10": {"method": {"name": "r²SCAN+rVV10 supercell at one k-point, searched from several starting structures in PBEsol, corrected for its size, and set against HSE06's band edges, with the energies of the states that are stable or nearly so from a larger supercell of 96 atoms at four k-points", "program": "VASP 6.6.1 for the supercells and the alignment of the band edges, and our DFT code for the host's permittivities, gap in HSE06 and competing phases, with our own scripts for the search, the relaxations and the size correction", "known_error": "As it's run here, 23 levels of single acceptors were 0.20 eV from measured ones on average, or 48% of their mean depth, and mostly too deep. It gave no value for 1 more, which may be the harder ones. The tests of the method as it's run here weren't blind: the calculation, and our rules for which values count, were refined after results on those cases had been seen, though nothing was fitted to them. With earlier builds and no larger supercell, a blind test missed our pass mark on 15 acceptors, whose depths were 0.20 eV from measured ones on average (75% of the mean depth), and mostly too large. Formation energies were checked only for 8 interstitial 3d metals in Si, and were 0.43 eV (16%) from measured ones on average, and mostly too low.", "formation_energies": "They are VASP's, all raised by 0.03 eV, which is our DFT code's difference from it on single points at a charge of −1, each with its own elements. That is because VASP's PAW files here are lighter."}, "values": {"host_band_gap_in_HSE06_eV": 1.42, "stable_charges": [0, -1], "transition_levels": [{"charges": "0/-1", "above_valence_band_eV": 0.11, "below_conduction_band_eV": 1.31, "kind": "probably a shallow acceptor"}], "formation_energy_with_fermi_level_at_valence_band_top_eV": {"0": 0.89, "-1": 1.0}, "formation_energy_with_fermi_level_in_mid_gap_eV": 0.29, "growth_for_these_energies": {"favours_the_defect": "most", "chemical_potentials_from_elements_at_0_K_eV": {"Ge": 0.0, "Sb": -0.48}, "in_equilibrium_with": ["the phases into which the crystal would decompose, in its place", "elemental Al", "elemental Ge", "solid AlSb from the Materials Project"]}, "unpaired_electrons": {"0": 1, "-1": 0}}, "bader_charges": {"method": "Bader's partition of r²SCAN+rVV10's density in our DFT code, on VASP's structures and spins, in units of e. They are usually much smaller than formal charges.", "by_the_cell's_charge": {"0": {"guest": -2.01, "atom_that_it_replaces": -1.87, "nearest_neighbours": [{"element": "Al", "count": 4, "mean_charge": 1.87, "in_the_perfect_crystal": 1.91}]}, "−1": {"guest": -2.26, "atom_that_it_replaces": -1.87, "nearest_neighbours": [{"element": "Al", "count": 4, "mean_charge": 1.88, "in_the_perfect_crystal": 1.91}]}}}, "second_code": {"method": "Our DFT code repeated the stable states in r²SCAN+rVV10 as single points on VASP's structures and spins, with its own PAW files and its own energies of the elements. It then searched each for a lower electronic state, with the spin free and the atoms held. The structures, the band edges, any change in a larger supercell and any hydrogen-like estimate are taken from the first calculation, so those aren't checked.", "levels_above_valence_band": {"(0/−1)": {"VASP_eV": 0.11, "dft_eV": 0.11, "difference_as_percent_of_the_gap": -0.3}}, "formation_energy_from_the_elements_in_mid_gap": {"VASP_eV": 0.73, "dft_eV": 0.76, "difference_as_percent": 4.4}, "search_by_charge": {"0": "It found no state more than 0.05 eV lower.", "−1": "It found no state more than 0.05 eV lower."}}}, "HSE06": {"method": {"name": "HSE06 supercell at one k-point, with the atoms relaxed from where r²SCAN+rVV10 left them after a search in PBEsol, and corrected for its size, with r²SCAN+rVV10's changes of energy in a larger supercell of 96 atoms at four k-points", "program": "Our DFT code, after the semilocal runs in VASP 6.6.1, with our own scripts for the search, the relaxations and the size correction", "known_error": "As it's run here, 22 levels of single acceptors were 0.12 eV from measured ones on average, or 29% of their mean depth. It gave no value for 2 more, which may be the harder ones. The tests of the method as it's run here weren't blind: the calculation, and our rules for which values count, were refined after results on those cases had been seen, though nothing was fitted to them."}, "values": {"host_band_gap_eV": 1.42, "stable_charges": [0, -1], "transition_levels": [{"charges": "0/-1", "above_valence_band_eV": 0.22, "below_conduction_band_eV": 1.2, "doubt": "Its hole may be widely spread, which in so small a cell makes it too deep"}]}}, "DD-RSH-CAM": {"method": {"name": "DD-RSH-CAM supercell at one k-point, with the atoms relaxed from where r²SCAN+rVV10 left them after a search in PBEsol, and corrected for its size, with r²SCAN+rVV10's changes of energy in a larger supercell of 96 atoms at four k-points", "program": "Our DFT code, after the semilocal runs in VASP 6.6.1, with our own scripts for the search, the relaxations and the size correction", "known_error": "As it's run here, 20 levels of single acceptors were 0.53 eV from measured ones on average, or 122% of their mean depth, and mostly too deep. We count that as a miss. It gave no value for 4 more, which may be the harder ones. The tests of the method as it's run here weren't blind: the calculation, and our rules for which values count, were refined after results on those cases had been seen, though nothing was fitted to them."}, "values": {"host_band_gap_eV": 1.47, "stable_charges": [0, -1], "transition_levels": [{"charges": "0/-1", "above_valence_band_eV": 0.29, "below_conduction_band_eV": 1.18, "doubt": "Its hole may be widely spread, which in so small a cell makes it too deep"}]}}}, "formation_energy_from_the_elements_in_mid_gap": {"about": "The guest comes from its element at 0 K, and any atom that it replaces returns to its own, so no compound limits their chemical potentials. The Fermi level is in the middle of HSE06's gap, and each method has its own lowest charge there. The elements have r²SCAN's structures and magnetic orders in each method, but for weak moments and moves worth under 0.05 eV, and any change that r²SCAN found in a larger supercell is added in each. Unless it's noted otherwise, the r²SCAN and rev-vdW-DF2 values are VASP's, shifted by our DFT code's difference from it on single points in r²SCAN. The HSE06 value comes from the same code and supercells as its levels, with no dispersion forces. The rev-vdW-DF2 value comes from single points in VASP on r²SCAN's structures and spins, at each charge within 0.5 eV of the lowest in r²SCAN. HSE06's and rev-vdW-DF2's formation energies haven't been checked against measurements.", "r²SCAN+rVV10": {"program": "VASP, shifted towards our DFT code", "charge": -1, "energy_eV": 0.76}, "HSE06": {"program": "our DFT code", "charge": -1, "energy_eV": 0.78, "by_charge_with_fermi_level_at_valence_band_top_eV": {"0": 1.26, "−1": 1.49}}, "rev-vdW-DF2": {"program": "VASP, shifted towards our DFT code", "charge": -1, "energy_eV": 0.51}, "agreement": {"on_the_sign": "they agree", "spread_eV": 0.27, "spread_as_percent_of_the_mean_size": 40}}, "explaining_quantities": {"about": "These are for the first supercell, and the charges that came out stable, except those whose energy is only an estimate. Each functional relaxes from the last one's structure, and stops once it's predicted to gain under 8 meV more (16 in r²SCAN, after its first step), so distances may be a few hundredths of an Å off its own minimum, or still the last one's. One k-point can split bonds that should be equal, by as much as 6% for a soft centre in a narrow gap, and so a splitting of that size doesn't show a real distortion. A guest's move off its site may be false too. Orbitals are Kohn–Sham ones at the supercell's one k-point, which misses the band edges, and count from that functional's own valence-band top with no correction for the cell's charge, so they aren't transition levels. The nearest atoms needn't all be bonded.", "host_band_edges_on_r²SCAN+rVV10's_structure_with_the_mean_potentials_aligned": {"r²SCAN+rVV10": {"valence_band_top_eV": 0.0, "conduction_band_bottom_eV": 1.13}, "HSE06": {"valence_band_top_eV": -0.26, "conduction_band_bottom_eV": 1.17}}, "host_static_permittivity_in_r²SCAN_principal_values": [11.3, 11.3, 11.3], "r²SCAN+rVV10": {"moments_and_shares": "within VASP's atomic spheres", "nearest_atoms_of_the_replaced_atom_Å": {"Al": [2.65, 2.65, 2.65, 2.65]}, "by_charge": {"0": {"no_atom_moved_in_this_functional": true, "nearest_atoms_Å": {"Al": [2.48, 2.48, 2.51, 2.51]}, "guest_off_its_site_Å": 0.03, "largest_move_of_a_host_atom_Å": 0.18, "the_cell's_moment_μB": 1, "highest_filled_orbital": {"eV": -0.42, "percent_on_the_guest": 10}, "lowest_empty_orbital": {"eV": -0.18, "percent_on_the_guest": 27}}, "-1": {"no_atom_moved_in_this_functional": true, "nearest_atoms_Å": {"Al": [2.46, 2.46, 2.46, 2.46]}, "guest_off_its_site_Å": 0.01, "largest_move_of_a_host_atom_Å": 0.19, "the_cell's_moment_μB": 0, "highest_filled_orbital": {"eV": -0.29, "percent_on_the_guest": 22}, "lowest_empty_orbital": {"eV": 1.7, "percent_on_the_guest": 1}}}}, "HSE06": {"moments_and_shares": "Hirshfeld's and Voronoi's, in our DFT code", "nearest_atoms_of_the_replaced_atom_Å": {"Al": [2.65, 2.65, 2.65, 2.65]}, "by_charge": {"0": {"nearest_atoms_Å": {"Al": [2.49, 2.49, 2.53, 2.54]}, "guest_off_its_site_Å": 0.04, "largest_move_of_a_host_atom_Å": 0.17, "the_cell's_moment_μB": 1, "moment_on_the_guest_μB": 0.29, "highest_filled_orbital": {"eV": -0.46, "percent_on_the_guest": 8}, "lowest_empty_orbital": {"eV": 0.08, "percent_on_the_guest": 24}}, "-1": {"no_atom_moved_in_this_functional": true, "nearest_atoms_Å": {"Al": [2.46, 2.46, 2.46, 2.46]}, "guest_off_its_site_Å": 0.01, "largest_move_of_a_host_atom_Å": 0.19, "the_cell's_moment_μB": 0, "highest_filled_orbital": {"eV": -0.33, "percent_on_the_guest": 15}, "lowest_empty_orbital": {"eV": 2.03, "percent_on_the_guest": 1}}}}, "DD-RSH-CAM": {"moments_and_shares": "Hirshfeld's and Voronoi's, in our DFT code", "nearest_atoms_of_the_replaced_atom_Å": {"Al": [2.65, 2.65, 2.65, 2.65]}, "by_charge": {"0": {"nearest_atoms_Å": {"Al": [2.49, 2.5, 2.53, 2.54]}, "guest_off_its_site_Å": 0.04, "largest_move_of_a_host_atom_Å": 0.16, "the_cell's_moment_μB": 1, "moment_on_the_guest_μB": 0.27, "highest_filled_orbital": {"eV": -0.45, "percent_on_the_guest": 8}, "lowest_empty_orbital": {"eV": 0.19, "percent_on_the_guest": 23}}, "-1": {"no_atom_moved_in_this_functional": true, "nearest_atoms_Å": {"Al": [2.46, 2.46, 2.46, 2.46]}, "guest_off_its_site_Å": 0.01, "largest_move_of_a_host_atom_Å": 0.19, "the_cell's_moment_μB": 0, "highest_filled_orbital": {"eV": -0.33, "percent_on_the_guest": 15}, "lowest_empty_orbital": {"eV": 2.08, "percent_on_the_guest": 1}}}}}, "structure": {"host": {"relaxed_in": "r²SCAN+rVV10", "relaxed_by": "our DFT code", "cell": {"a": 6.035}, "sites": [["Al", "4e", 0.2401, 0.2401, 0.2401], ["Sb", "3c", 0, 0.5, 0.5], ["As", "1a", 0, 0, 0]], "starting_structure": "an ordered model of a disordered alloy, made by putting other elements into a structure from the Materials Project or the Crystallography Open Database and relaxing it with the learned potential PET-OMat"}, "defect_in_r²SCAN+rVV10": {"supercell_vectors_Å": [[-6.035, -6.035, 6.035], [-6.035, 6.035, 6.035], [-6.035, 0.0, -12.07]], "the_16_nearest_atoms_from_the_guest_by_charge_Å": {"0": [["Al", 1.33, -1.45, -1.5], ["Al", -1.33, -1.45, 1.51], ["Al", -1.3, 1.56, -1.48], ["Al", 1.3, 1.56, 1.48], ["Sb", -2.97, 0.05, -2.97], ["Sb", -2.98, -2.96, 0.02], ["Sb", 2.96, 0.04, 2.97], ["Sb", 2.98, -2.96, -0.02], ["Sb", 2.98, 0.01, -3.0], ["Sb", -2.98, 0.01, 3.01], ["As", 0.01, -2.98, -3.01], ["As", -0.01, -2.98, 3.01], ["Sb", 2.99, 3.02, 0.01], ["Sb", -2.98, 3.02, -0.01], ["As", 0.01, 3.05, -3.01], ["As", -0.01, 3.05, 3.01]], "-1": [["Al", -1.34, 1.46, -1.46], ["Al", -1.34, -1.46, 1.46], ["Al", 1.35, -1.46, -1.46], ["Al", 1.34, 1.46, 1.46], ["As", 0.01, 2.99, 2.99], ["As", -0.01, 2.99, -2.99], ["Sb", -2.99, 2.98, -0.02], ["As", 0.02, -2.99, -2.99], ["As", -0.01, -2.99, 2.99], ["Sb", 3.0, 2.98, 0.01], ["Sb", 3.0, 0.01, 2.99], ["Sb", -3.0, -0.02, 2.99], ["Sb", -3.0, 0.01, -2.99], ["Sb", -2.99, -3.0, 0.02], ["Sb", 3.0, -0.02, -3.0], ["Sb", 3.0, -3.0, -0.02]]}}}, "notes": {"on all the methods": ["Charges from +1 to −1 were calculated, in a supercell of 48 atoms whose images lie 10.5 Å apart. There, at one mean-value k-point, away from Γ, VASP relaxed 19 defect structures with PBEsol, and then, with r²SCAN+rVV10, the best at each charge that the defect held. A relaxation stops, often at its first step in the second functional, once it is predicted to gain under 4 meV more in the first or 8 meV in the second (16 after its first step), and that gain is counted. One that runs out of steps may have up to 50 meV left. The size correction (after Kumagai and Oba) uses a static permittivity of 11.3. Of the structures in PBEsol, 8 began from random distortions, at charges of 0 and −1. Where PBEsol left other forms near the best there, the lowest few were relaxed in r²SCAN+rVV10 too. That stage found no clearly lower state that is counted.", "Only the nearest neighbours are listed, so longer bonds may be left out.", "Every value leaves out spin–orbit coupling, which in r²SCAN+rVV10 narrows the host's gap by 0.18 eV (16%).", "The host was relaxed with its symmetry kept. On a coarser k-mesh that both codes took, VASP's gap with the supercell's PAW files differs from our DFT code's in HSE06 by +0.018 eV (+1.3%), and in DD-RSH-CAM by +0.088 eV (+6.0%). The conduction-band bottom is set by our DFT code's gap, so depths below it from VASP's cells would change by as much against VASP's own.", "DD-RSH-CAM's share of exact exchange comes from the electronic permittivity in r²SCAN, and wasn't made self-consistent. Fitted to the screening in the random-phase approximation on r²SCAN's bands, its inverse range is 1.16 Å⁻¹.", "The search can still miss a lower structure. In 91 settled defects of a random sample, twelve further random starting structures at each charge that they held lowered the least energy at some Fermi level by over 0.1 eV in 11, in r²SCAN's first supercell. The median of those falls was 0.4 eV (17% of the gap), and the largest 1.9 eV. Counting unstable charges too, 27 of 424 states fell by over 0.1 eV. This record's values include no such further random structures.", "To scale any error here, 0.1 eV is 7% of this crystal's gap in HSE06. The tests and other runs of ours that the methods' notes cite mostly used earlier builds of the programs."], "on r²SCAN+rVV10": ["Aligned by the mean electrostatic potential, HSE06's valence-band top lies 0.26 eV below r²SCAN+rVV10's, and its conduction-band bottom 0.04 eV above r²SCAN+rVV10's, whose gap is 1.13 eV with the supercell's settings. Unless it is said below, a deep level stays put while those edges move, so its depth changes by that edge's shift.", "With r²SCAN+rVV10, VASP also relaxed the states that are stable or nearly so in a larger supercell, of 96 atoms whose images lie 14.8 Å apart, and corrected them likewise. That changed their energies by −0.26 eV at 0 and 0.00 eV at −1. In that cell they and the perfect crystal were last relaxed with four k-points in place of one, which by itself changed their energies by up to 0.01 eV, except that a state with a trapped or a widely spread carrier kept one, and takes that change from a state without it. The results include those changes, while the structures are the first cell's. Any other charge takes the change of the nearest one that was repeated. Counting from the valence-band top, the first cell alone gave (0/−1) shallow, about 0.059 eV from the valence-band top by a hydrogen-like model.", "At a charge of 0 the hole has a wide orbital made of the band's own states, so that hole's energy is counted from the valence-band top, and moves with it from r²SCAN to HSE06.", "At a charge of −1, it has 4 Al at 2.46 Å, where Sb had 4 Al at 2.65 Å. At a charge of 0, with one unpaired electron and 30% of the atoms' spin on one Ge, it has 4 Al at 2.48 to 2.51 Å, where Sb had 4 Al at 2.65 Å.", "These energies put the crystal 26 meV per atom above its competing phases of other formulas, which is within the functional's error, so it is taken as level with them, which narrows the chemical potentials' range or fixes them.", "With the Fermi level at the valence-band top, the formation energy is 1.41 eV at a charge of +1. By these runs that charge is never stable, and in a larger cell the defect may not keep it.", "With the Fermi level less than 0.43 eV below the conduction-band bottom its energy is below zero, so it would form until it had pushed the Fermi level back.", "The level (0/−1) is probably shallow, since nearly all of its depth is the correction for the cell's size.", "The chemical potentials rest on energies at 0 K in r²SCAN+rVV10, by our DFT code, of the elements, the host and any competing phases, each relaxed within its symmetry and searched for lower magnetic states in small cells. Those phases were picked from lists of known and predicted crystals by earlier calculations and learned potentials' estimates, so one may have been missed. Unmeasured cells that seem to be only the host with a little of the guest weren't counted."], "on HSE06": ["Our DFT code then relaxed the perfect cell and four of the defect's structures in HSE06, on the same lattice but without dispersion forces. The perfect cell's atoms moved by up to 0.01 Å, which gained 0.00 eV, and the defect's structures were given the same moves beforehand. The valence-band top and the gap of 1.42 eV are HSE06's by our DFT code for the crystal's own cell, whose atoms were relaxed likewise, but on a k-mesh and with its symmetry kept. That hardly changed the gap.", "A carrier that is widely spread in r²SCAN isn't shown to be localised in the hybrid. In so small a cell such a hole's exchange with itself and the size correction tend to make its level too deep, and it may really be shallow.", "At each structure's end our DFT code searched for a lower electronic state, with the net spin free. The atoms were held in that search, so it can miss a state that is lower only once they have moved. For the states that count it found none more than 0.03 eV lower.", "With r²SCAN+rVV10, VASP also relaxed the states that are stable or nearly so in a larger supercell, of 96 atoms whose images lie 14.8 Å apart, and corrected them likewise. That changed their energies by −0.26 eV at 0 and 0.00 eV at −1. In that cell they and the perfect crystal were last relaxed with four k-points in place of one, which by itself changed their energies by up to 0.01 eV, except that a state with a trapped or a widely spread carrier kept one, and takes that change from a state without it. HSE06 wasn't run in that cell, and its energies at those charges are given the same changes. Any other charge takes the change of the nearest one that was repeated.", "As the Fermi level rises through the gap, the defect's charge goes from 0 to −1. (0/−1) lies 0.22 eV above the valence-band top and 1.20 eV below the conduction-band bottom. No positive state was found to be stable in the gap (though the crossing (+1/0) lies only 0.45 eV inside the valence band).", "Counting from the valence-band top, the study from r²SCAN+rVV10's energies, in the same gap, has (0/−1) at 0.11 eV.", "At a charge of −1, it has 4 Al at 2.46 Å, where Sb had 4 Al at 2.65 Å. At a charge of 0, with one unpaired electron, it has 4 Al at 2.49 to 2.54 Å, where Sb had 4 Al at 2.65 Å.", "The defect's own relaxation in HSE06 gained 0.02 eV at +1, 0.02 eV at 0 and 0.00 eV at −1.", "The following capture's numbers are only for information, and aren't settled, since a carrier has a wide orbital, which so small a cell confines. At a charge of 0 the defect can capture an electron from the conduction-band bottom, which frees 1.20 eV. Of that relaxation, 0.02 eV is the correction for the cell's size, mostly for the ions' polarisation beyond it. The motion and its forces are only those within the cell. By the forces that set off that motion, the phonons' mean energy is 33 meV, and so the Huang–Rhys factor is 4.2. That makes the band 0.16 eV wide at half its height in the cold, and 0.21 eV at 300 K. The two states' parabolas cross 2.0 eV up, which is the classical barrier to capture without light. Any error in HSE06's gap passes into these energies."], "on DD-RSH-CAM": ["Our DFT code then relaxed the perfect cell and four of the defect's structures in DD-RSH-CAM, on the same lattice but without dispersion forces. The perfect cell's atoms hardly moved. The valence-band top and the gap of 1.47 eV are DD-RSH-CAM's by our DFT code for the crystal's own cell, whose atoms were relaxed likewise, but on a k-mesh and with its symmetry kept. That hardly changed the gap. DD-RSH-CAM's share of exact exchange falls from 100% at short range to 10% at long range, which is the inverse of the crystal's electronic permittivity, and is half way between at 0.4 Å.", "A carrier that is widely spread in r²SCAN isn't shown to be localised in the hybrid. In so small a cell such a hole's exchange with itself and the size correction tend to make its level too deep, and it may really be shallow.", "At each structure's end our DFT code searched for a lower electronic state, with the net spin free. The atoms were held in that search, so it can miss a state that is lower only once they have moved. For the states that count it found none more than 0.03 eV lower.", "With r²SCAN+rVV10, VASP also relaxed the states that are stable or nearly so in a larger supercell, of 96 atoms whose images lie 14.8 Å apart, and corrected them likewise. That changed their energies by −0.26 eV at 0 and 0.00 eV at −1. In that cell they and the perfect crystal were last relaxed with four k-points in place of one, which by itself changed their energies by up to 0.01 eV, except that a state with a trapped or a widely spread carrier kept one, and takes that change from a state without it. DD-RSH-CAM wasn't run in that cell, and its energies at those charges are given the same changes. Any other charge takes the change of the nearest one that was repeated.", "As the Fermi level rises through the gap, the defect's charge goes from 0 to −1. (0/−1) lies 0.29 eV above the valence-band top and 1.18 eV below the conduction-band bottom. No positive state was found to be stable in the gap (though the crossing (+1/0) lies only 0.37 eV inside the valence band).", "Counting from the valence-band top, the study from r²SCAN+rVV10's energies, in HSE06's gap of 1.4 eV, has (0/−1) at 0.11 eV. That puts (0/−1) 1.31 eV below HSE06's conduction-band bottom.", "At a charge of −1, it has 4 Al at 2.46 Å, where Sb had 4 Al at 2.65 Å. At a charge of 0, with one unpaired electron, it has 4 Al at 2.49 to 2.54 Å, where Sb had 4 Al at 2.65 Å.", "The defect's own relaxation in DD-RSH-CAM gained 0.02 eV at +1, 0.02 eV at 0 and 0.00 eV at −1.", "The following capture's numbers are only for information, and aren't settled, since a carrier has a wide orbital, which so small a cell confines. At a charge of 0 the defect can capture an electron from the conduction-band bottom, which frees 1.18 eV. Of that relaxation, 0.02 eV is the correction for the cell's size, mostly for the ions' polarisation beyond it. The motion and its forces are only those within the cell. By the forces that set off that motion, the phonons' mean energy is 34 meV, and so the Huang–Rhys factor is 3.8. That makes the band 0.15 eV wide at half its height in the cold, and 0.20 eV at 300 K. The two states' parabolas cross 2.2 eV up, which is the classical barrier to capture without light. Any error in DD-RSH-CAM's gap passes into these energies."]}, "run_times": ["HSE06 single point, with a search for lower states, in our DFT code, 2 runs (48 atoms): 87 to 118 s each on 8 vCPUs (AMD EPYC, Intel Xeon).", "HSE06 relaxation, with a search for lower states, in our DFT code (48 atoms): 15 s on one H200.", "HSE06 band edges of the host in our DFT code (8 atoms): 7 s on 16 vCPUs (AMD EPYC).", "HSE06 relaxation of the host's own cell in our DFT code (8 atoms): 12 s on 8 vCPUs (Intel Xeon).", "HSE06 band edges of the host in our DFT code (8 atoms): 7 s on 8 vCPUs (AMD EPYC).", "HSE06 relaxation, with a search for lower states, in our DFT code, 4 runs (48 atoms): 123 to 1,328 s each on 8 vCPUs (AMD EPYC, Intel Xeon).", "DD-RSH-CAM single point, with a search for lower states, in our DFT code, 2 runs (48 atoms): 101 to 124 s each on 8 vCPUs (AMD EPYC, Intel Xeon).", "DD-RSH-CAM relaxation, with a search for lower states, in our DFT code, 5 runs (48 atoms): 78 to 677 s each on 8 vCPUs (AMD EPYC, Intel Xeon).", "DD-RSH-CAM band edges of the host in our DFT code (8 atoms): 8 s on 16 vCPUs (AMD EPYC).", "DD-RSH-CAM relaxation of the host's own cell in our DFT code (8 atoms): 22 s on 8 vCPUs (Intel Xeon).", "DD-RSH-CAM band edges of the host in our DFT code (8 atoms): 44 s on 8 vCPUs (Intel Xeon).", "HSE06 single point of a reference in our DFT code, 2 runs (2 atoms): 16 to 18 s each on 8 vCPUs (AMD EPYC).", "r²SCAN+rVV10 single point, with a search for lower states, in our DFT code, 3 runs (48 atoms): 29 to 122 s each on 8 vCPUs (AMD EPYC, Intel Xeon).", "r²SCAN+rVV10 single point of a reference in our DFT code, 2 runs (2 atoms): 8 to 18 s each on 8 vCPUs (Intel Xeon)."]}